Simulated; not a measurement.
{"formula": "HoCuSb2", "space_group": "P4/nmm", "property": "relaxed structure and formation energy", "method": {"name": "r²SCAN", "program": "our DFT code", "known_error": "On compounds of trivalent lanthanides with 4f in the core in our tests, it missed measured volumes by 1.5% and five formation enthalpies by 0.1 eV per atom on average. Its competing phases and elements may have used one too. Put on one zero, their energies agreed within 0.13 meV per atom in nine of ten, but about one magnetic run in fifty ended in another state."}, "notes": ["A learned potential took the relaxation's first steps, and DFT finished it. No distortion of lower symmetry was looked for, except any that an order of spins or orbitals brings, so the crystal may be unstable against one.", "The values with spin–orbit coupling rest on a further run, with no atom moved. All the others leave it out. The coupling's change in the states at the Fermi level is from a coarse mesh of k-points, which in our tests left it up to 0.06 per eV per atom off.", "The hull is built from a list of measured and predicted phases of these elements, in the same method. Most of those were relaxed by a learned potential and then loosely by DFT, which in a few left the potential's cell as it was.", "The states at the Fermi level are averaged over about 0.1 eV.", "A label such as Sb1 counts that element's sites, in the structure's order.", "Our list of phases has no other structure of this formula, so none was compared.", "Ho is calculated as trivalent, with its 4f electrons held in the core, so their moment and levels are left out. Its PAW file is pslibrary's, regenerated with an added f projector that was set by agreement with VASP.", "Holding 4f in the core leaves false steps in formation energy from one lanthanide to the next. The energy above the hull mostly cancels these steps. A frozen 4f shell overstates the lanthanides' contraction. In our r²SCAN tests against measured cells, insulators' volumes were typically 2% too large with Pr or Nd and 1 to 2% too small with Dy to Tm, against 0.5% too large with Y, La or Lu.", "Its values with spin–orbit coupling are our DFT code's without it, plus the changes that VASP finds in r²SCAN, since our DFT code can't add it with our PAW files that hold 4f electrons in the core."], "structure": {"origin_choice": 2, "cell": {"a": 4.243, "c": 9.991}, "sites": [["Ho", "2c", 0.25, 0.25, 0.2518], ["Cu", "2a", 0.75, 0.25, 0], ["Sb", "2b", 0.75, 0.25, 0.5], ["Sb", "2c", 0.25, 0.25, 0.8404]], "relaxed_in": "r²SCAN", "before_relaxation": {"source": "a calculated one from the Materials Project", "space_group": "P4/nmm", "origin_choice": 2, "cell": {"a": 4.285, "c": 9.797}, "sites": [["Ho", "2c", 0.25, 0.25, 0.2525], ["Cu", "2a", 0.75, 0.25, 0], ["Sb", "2b", 0.75, 0.25, 0.5], ["Sb", "2c", 0.25, 0.25, 0.8417]]}}, "values": {"formation_energy_eV_per_atom": -0.684, "energy_above_hull_meV_per_atom": 3, "band_gap_eV": 0.0, "states_at_fermi_level_per_eV_per_atom": 0.3, "unenhanced_sommerfeld_coefficient_mJ_per_K2_per_mol_of_atoms": 0.7, "density_g_per_cm3": 8.71, "volume_Å3_per_atom": 22.48, "magnetic_order_without_4f_moments": "none", "formation_energy_with_spin_orbit_eV_per_atom": -0.681, "band_gap_with_spin_orbit_eV": 0.0, "states_at_fermi_level_with_spin_orbit_per_eV_per_atom": 0.31, "dimensions_of_bonding": 3, "is_polar": false, "nearest_neighbours_Å": {"Cu–Sb": 2.65, "Sb–Sb": 3.0, "Ho–Sb": 3.14}, "neighbours": {"Ho": "8 Sb (4 at 3.14 and 4 at 3.26 Å) and 4 Cu at 3.29 Å [distorted cuboctahedron]", "Cu": "4 Sb at 2.65 Å, 4 Cu at 3.00 Å and 4 Ho at 3.29 Å", "Sb1": "4 Sb at 3.00 Å and 4 Ho at 3.26 Å", "Sb2": "4 Cu at 2.65 Å and 4 Ho at 3.14 Å"}, "lowest_mixture_of_other_formulas": [{"formula": "Ho3Cu3Sb4", "space_group": "I-43d", "share_of_atoms": 0.833, "formation_energy_eV_per_atom": -0.824, "structure_is_from": "the Materials Project"}, {"formula": "Sb", "share_of_atoms": 0.167}], "energy_above_that_mixture_meV_per_atom": 3}, "measured": ["The measured magnetic order is antiferromagnetic, in a sine-wave modulated pattern, at 1.5 K, by neutron diffraction, on a powder (Szytuła et al., Journal of Alloys and Compounds, 2004). The calculation holds the 4f electrons of Ho in the core, and so leaves out their moments.", "The measured Néel temperature is 4.5 K, by neutron diffraction, on a powder (Szytuła et al., Journal of Alloys and Compounds, 2004). The calculation holds the 4f electrons of Ho in the core, and so leaves out their moments.", "A real order can be non-collinear, or repeat over a longer distance than any of the few arrangements that are calculated."], "notes_on_the_results": {"notes": ["The formation energy is relative to hcp Ho (taken without spin, though weak 5d moments would lower it by about 20 meV per atom), fcc Cu and rhombohedral Sb.", "The relaxed crystal is itself among the listed phases, one from the Materials Project, and the Materials Project or the COD lists a sample in its space group.", "No lower state came from starting with parallel spins.", "Its electrons could fill whole bands, but these overlap the next by at least 1.01 eV."]}, "run_times": {"relaxation_and_ground_state": ["The learned potential PET-OMat, first guess at the structure, which DFT may not use (8 atoms): 6 s on 4 vCPUs (Intel Xeon).", "Our DFT code, r²SCAN single point, 5 runs (8 atoms): from 6 s (196 k-points, light settings) to 14 s (196 k-points, spin-polarised, light settings) on 4 vCPUs (AMD EPYC), summing to 53 s.", "Our DFT code, r²SCAN relaxation (8 atoms, 216 k-points, 5 steps): 18 s on 4 vCPUs (AMD EPYC).", "Our DFT code, r²SCAN single point with band energies, 3 runs (8 atoms, 256 k-points): from 12 s (bands at 15 k-points) to 16 s (bands at 126 k-points) on 4 vCPUs (AMD EPYC), summing to 43 s.", "Our DFT code, r²SCAN single point with band energies (8 atoms, 256 k-points, bands at 378 k-points): 11 s on 16 vCPUs (AMD EPYC)."]}}